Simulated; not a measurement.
{"formula": "Zr2NbSn", "space_group": "P4/mmm", "property": "orbital make-up of the electronic states", "method": {"name": "r²SCAN, with Löwdin's projections of the states", "program": "our DFT code", "known_error": "In our tests on 61 crystals, our DFT code and VASP agreed within 0.05 eV on a centre and 1 point on a share nine times in ten, but another choice of orbitals often changes a share by 10 to 60% of itself, and typically moves a centre by 0.1 eV, or by 0.3 for an early metal's d and 0.7 for a metal's p."}, "notes": ["Our DFT code projects the states on free atoms' orbitals, made orthogonal by Löwdin's method, and our own script averages over energy, so counts and shares are approximate.", "A shell's centre is the mean energy of the middle 80% of its filled states, over all its element's atoms, and its marks are the means around their 10% and 90% points. Its count includes its share of the bonds, so a formally empty shell has one too.", "Energies are from the Fermi level, and states are counted down to −17 eV. A shell may have gaps between its marks, so its centre is a mean and needn't be a level. Weight in a distant band can pull a mark far out, and the centre too.", "Densities of states are of both spins, and are converged to about 5%, except beside narrow peaks and in dips. Those at the Fermi level are averaged over about 0.1 eV, so beside a steep edge they take in its tail.", "The rest of the states lies in shells that aren't named, such as most elements' outer s, or in no orbital, as between the atoms. Most metals' empty p shells aren't projected on, so their neighbours' counts and shares take in part of that weight.", "These states are calculated without spin–orbit coupling, which would split Sn 5p."], "values": {"filled_shells": {"Zr 4d": {"electrons_per_atom": 3.1, "centre_eV": -1.57, "lower_mark_eV": -4.2, "upper_mark_eV": -0.3}, "Nb 4d": {"electrons_per_atom": 4.4, "centre_eV": -1.18, "lower_mark_eV": -3.1, "upper_mark_eV": -0.2}, "Sn 5s": {"electrons_per_atom": 1.3, "centre_eV": -8.04, "lower_mark_eV": -8.8, "upper_mark_eV": -6.2}, "Sn 5p": {"electrons_per_atom": 3.0, "centre_eV": -2.83, "lower_mark_eV": -4.3, "upper_mark_eV": -0.9}}, "states_at_the_fermi_level_per_eV_per_atom": 0.73, "mean_states_per_eV_per_atom_in_ranges_from_the_fermi_level": {"−1.5 to 0 eV": 1.2, "−0.3 to 0 eV": 1.15, "0 to 0.3 eV": 0.56, "0 to 1.5 eV": 0.58}, "shares_at_the_fermi_level_percent": {"Zr 4d": 47, "Nb 4d": 39, "Sn 5p": 4, "the rest": 10}, "states_at_the_fermi_level_per_eV_per_atom_of_its_element": {"Zr 4d": 0.68, "Nb 4d": 1.13, "Sn 5s": 0.01, "Sn 5p": 0.13}}, "structure": {"cell": {"a": 4.679, "c": 3.825}, "sites": [["Zr", "2e", 0, 0.5, 0.5], ["Nb", "1a", 0, 0, 0], ["Sn", "1c", 0.5, 0.5, 0]], "relaxed_in": "r²SCAN", "starting_structure": "a calculated one from the Alexandria database"}, "ground_state": {"method": "r²SCAN", "program": "our DFT code", "energy_above_hull_meV_per_atom": 82, "magnetic_order": "none"}, "notes_on_the_results": {"notes": ["Within 1.5 eV of the Fermi level the density of states, per eV and atom and averaged over about 0.1 eV, is highest (1.61) at −0.40 eV. It stays above half of that from −1.83 to −0.03 eV, which reaches beyond those 1.5 eV. Within 1.5 eV of the Fermi level it is lowest (0.34) at +0.45 eV."]}, "run_times": {"this_property": ["Our DFT code, r²SCAN single point with density of states (4 atoms, 576 k-points, 3,332-point k-mesh for the density of states): 23 s on 4 vCPUs (Intel Xeon)."]}}